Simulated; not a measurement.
{"material": "amorphous Ge₄₂As₇Te₂₉Se₂₂", "nominal_atomic_percent": {"As": 7.0, "Ge": 42.0, "Se": 22.0, "Te": 29.0}, "how_its_cells_were_made": "A learned potential (a NEP) cooled 6 melts of about 100 atoms (starting temperature 1200 K) at 0.7 K/ps, under 0.3 GPa, and another, PET-MAD, annealed them. VASP, in r²SCAN+rVV10 without spin, then relaxed each glass's atoms and volume at 0 K. The melts were cooled under a load, which was chosen to bring six trial glasses near their measured densities. So fast a quench leaves more disorder than a real glass has, and the composition may really crystallise or unmix.", "cells": 6, "density": {"method": "The volume that VASP's r²SCAN+rVV10 gave after the learned potential's quench.", "known_error": "It was about 4% under the measured density in 32 chalcogenide glasses and films.", "g_per_cm3": 5.09}, "thermal_conductivity": {"method": "Calculated by the harmonic theory of Allen and Feldman, in r²SCAN+rVV10 without spin, by our plane-wave PAW DFT code. That relaxed each cell's atoms again at its volume, to 0.003 eV/Å, and found its force constants by perturbation theory, at 300 eV and Γ. They were interpolated to 4×4×4 wavevectors, with the long-ranged forces of the Born charges. Those forces are left out in cells 2, 3, 4 and 5, where the filled and empty levels at that k-point, which may be a defect's, lie within 0.5 eV, and the levels there are smeared by 0.05 eV. A mode's diffusivity sums its couplings to the others by the heat flux, and we gave that sum's delta function a Gaussian's standard deviation of 0.36 to 0.37 meV, which is four spacings of the lower half of the modes. The modes have Bose–Einstein statistics, and the structure is frozen at every temperature. Anharmonicity, the long free paths of sound waves, any electrons' heat and a film's interfaces are left out.", "known_error": "It usually reads low, and it failed its check on changes. For about 35 chalcogenide glasses and films at room temperature, it gave a median of about 0.75 of the measured value, and 0.6 to 1.15 for eight in ten. Most bulk selenides read about 0.7, as did Ge₂Sb₂Te₅, the best-measured film, while one laboratory's films and two Te-rich glasses mostly read high. It followed the changes among bulk Ge–Ga–Se glasses, but among like tellurides it did worse than assuming none. Other temperatures are unchecked, and many such glasses soften or crystallise below 600 K.", "numerical_tests": "In tests on about ten chalcogenide cells, another k-point moved the value at 300 K by up to 4%, and the recommended 500 eV by about 1% at most. Leaving out the Born charges' forces lowered it by 2 to 6%. VASP's force constants, with our own sum, gave 7% more in one cell. Twice the atoms moved GeSe₂'s by −1 ± 3%.", "at_300_k_w_per_m_k": 0.161, "its_standard_error_over_the_cells": 0.004, "by_cell_at_300_k_w_per_m_k": {"1": 0.161, "2": 0.177, "3": 0.163, "4": 0.153, "5": 0.152, "6": 0.16}, "thermal_diffusivity_at_300_k_mm2_per_s": 0.119, "by_temperature_w_per_m_k": {"100 K": 0.148, "150 K": 0.155, "200 K": 0.158, "250 K": 0.16, "300 K": 0.161, "400 K": 0.162, "500 K": 0.162, "600 K": 0.162}}, "minimum_thermal_conductivity": {"method": "Cahill and Pohl's formula, for comparison, with the speeds of sound from Voigt's averages of VASP's r²SCAN+rVV10 elastic constants. For those a learned potential proposed how the ions follow a strain.", "known_error": "It reads high. For about 35 chalcogenides, the value at 300 K was a median 1.3 times the measured one, and 1.1 to 2.1 for eight in ten. Such cells' Young's moduli average about 14% under the measured ones, so the speeds are probably a little low.", "longitudinal_and_transverse_speeds_km_per_s": [2.56, 1.39], "at_300_k_w_per_m_k": 0.31, "at_high_temperature_w_per_m_k": 0.31}, "thermodynamics": {"method": "Our harmonic sums over the same r²SCAN+rVV10 modes of our DFT code, at constant volume.", "known_error": "They weren't checked against measurements. They leave out anharmonicity, expansion, the glass transition and the configurational entropy.", "heat_capacity_j_per_g_k": {"100 K": 0.204, "150 K": 0.238, "200 K": 0.253, "250 K": 0.261, "300 K": 0.266, "400 K": 0.27, "500 K": 0.273, "600 K": 0.274}, "vibrational_entropy_at_300_k_j_per_k_and_mole_of_atoms": 42.9, "zero_point_energy_mev_per_atom": 23.9}, "vibrations": {"method": "Our sums over the same harmonic r²SCAN+rVV10 modes and Allen–Feldman diffusivities of our DFT code, with the cells pooled. A participation ratio is 1 where all atoms share a mode's energy equally.", "known_error": "They weren't checked against measurements. In four cells of various glasses, VASP's wavenumbers agreed within about 5 cm⁻¹ (root mean square). So small a cell describes the lowest band poorly, and overstates a localised mode's participation ratio.", "columns": ["per cent of the modes", "their mean diffusivity in mm²/s", "per cent of the conductivity at 300 K", "their mean participation ratio at Γ", "per cent of the infrared intensity at Γ, by the Born charges of cells 1 and 6"], "by_wavenumber_per_cm": {"0 to 20": [2.0, 0.555, 9.6, 0.31, 0.3], "20 to 40": [8.3, 0.312, 22.8, 0.42, 3.0], "40 to 60": [11.9, 0.226, 23.6, 0.46, 3.6], "60 to 80": [13.1, 0.168, 19.1, 0.47, 5.4], "80 to 100": [10.8, 0.115, 10.7, 0.43, 5.0], "100 to 120": [6.8, 0.069, 4.0, 0.31, 5.1], "120 to 140": [4.6, 0.038, 1.5, 0.19, 7.7], "140 to 160": [6.8, 0.042, 2.4, 0.21, 10.3], "160 to 180": [6.4, 0.033, 1.7, 0.18, 12.1], "180 to 200": [6.5, 0.025, 1.3, 0.13, 11.7], "200 to 220": [6.8, 0.028, 1.5, 0.15, 10.9], "220 to 240": [6.2, 0.022, 1.1, 0.12, 10.3], "240 to 260": [5.0, 0.012, 0.5, 0.09, 8.2], "260 to 280": [3.6, 0.008, 0.2, 0.06, 4.4], "280 to 300": [1.3, 0.003, 0.0, 0.04, 1.8]}}, "run_times": ["r²SCAN+rVV10 relaxation, perturbation theory with a field and Allen–Feldman sums in our DFT code, 2 runs (99 to 101 atoms): 1,116 to 1,170 s each on 16 vCPUs (AMD EPYC).", "r²SCAN+rVV10 relaxation, perturbation theory and Allen–Feldman sums in our DFT code, 4 runs (99 to 101 atoms): 709 to 1,194 s each on 16 vCPUs (AMD EPYC)."]}